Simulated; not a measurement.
{"formula": "Cs4MnCl6", "space_group": "Cc", "property": "Bader charges", "method": {"name": "r²SCAN+U+rVV10 (U = 1.7 eV on Mn), with Bader's analysis of the density", "program": "our DFT code", "known_error": "In our tests on over 100 crystals, our DFT code's and VASP's mean charges of an element differed by 0.01 e in the median, and by about 0.3 e at most, in perchlorates, where our DFT code's match a calculation with all the electrons."}, "notes": ["Sites are numbered by element in the order of the structure's list, and are given only where an element's atoms differ by 0.05 e or more.", "A Bader charge is not an oxidation state: in a salt it's usually smaller, and in an alloy it also counts how the atoms share the space.", "Our own script averages the atoms' charges, and gives any maximum of the density on a bond between two like atoms of a non-metal or metalloid to those atoms.", "The remaining notes are on the crystal's structure and ground state.", "In our tests on five chlorides and bromides, the gap in r²SCAN with a U was up to 1.5 eV too narrow.", "r²SCAN+U+rVV10 can choose the wrong magnetic order, or give one to a crystal that really has none."], "caution": "The crystal's structure or ground state is in some doubt; see the notes after the results.", "structure": {"cell": {"a": 17.807, "b": 6.888, "c": 13.259, "beta": 106.55}, "sites": [["Cs", "4a", 0, 0.0683, 0], ["Cs", "4a", 0.0657, 0.4085, 0.3301], ["Cs", "4a", 0.2017, 0.1557, 0.7302], ["Cs", "4a", 0.3249, 0.2969, 0.1537], ["Mn", "4a", 0.3073, 0.1795, 0.4794], ["Cl", "4a", 0.0189, 0.1148, 0.7496], ["Cl", "4a", 0.1885, 0.0244, 0.4718], ["Cl", "4a", 0.1301, 0.4246, 0.1066], ["Cl", "4a", 0.2887, 0.4847, 0.3964], ["Cl", "4a", 0.3771, 0.2157, 0.657], ["Cl", "4a", 0.3878, -0.0027, 0.4023]], "relaxed_in": "r²SCAN+U+rVV10 (U = 1.7 eV on Mn)", "starting_structure": "a calculated one from the Alexandria database"}, "values": {"mean_charges_e": {"Cs": 0.86, "Mn": 1.36, "Cl": -0.8}, "charges_of_unlike_sites_e": {"Cl1": -0.85, "Cl2": -0.78, "Cl3": -0.85, "Cl4": -0.78, "Cl5": -0.77, "Cl6": -0.78}, "mean_basin_volumes_Å3": {"Cs": 38.5, "Mn": 13.3, "Cl": 36.2}}, "ground_state": {"method": "r²SCAN+U+rVV10", "program": "our DFT code", "energy_above_hull_meV_per_atom": 66, "magnetic_order": "antiferromagnetic", "kind_of_order_is_decided_in_this_method": false}, "notes_on_the_results": {"notes": ["The remaining notes are on the crystal's structure and ground state.", "The crystal's relaxation moved far from the starting structure.", "The magnetic order is undecided, since the lowest states are too close to rank with confidence.", "The gap depends on the order: in r²SCAN+U+rVV10 and on the same k-points, another state, with a net moment of 5.0 μB per formula unit, has a gap that is 0.15 eV narrower."]}, "run_times": {"this_property": ["Our DFT code, r²SCAN+U+rVV10 single point with Bader charges (22 atoms, 60 k-points, spin-polarised): 5.3 min on 16 vCPUs (Intel Xeon)."]}}